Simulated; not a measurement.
{"formula": "Pb2(VO)3(SeO3)5", "space_group": "Pnma", "property": "a calculation that gave no result", "of": "relaxed structure and ground state", "method": {"name": "SCAN", "program": "VASP 6.6.1", "in_general": "The crystal is relaxed with density functional theory in VASP, a plane-wave PAW code, using SCAN, a meta-GGA functional, with spin. DFT starts from a learned potential's guess (PET-MAD or PET-OMat) where that lies near the starting structure, and from the starting structure too where the guess goes far. A few collinear magnetic orders are tried wherever a moment survives, and the relaxation keeps the starting symmetry unless such an order lowers it. All this is at 0 K, for perfectly ordered crystals, without zero-point energy, spin–orbit coupling, a Hubbard U or long-range dispersion forces. VASP gives the energies, forces and stresses, and our own optimiser moves the atoms and the cell, with the stress corrected for the finite cutoff."}, "notes": ["Its times may leave out other runs that it had begun."], "structure": {"relaxed_in": null, "starting_structure": "a measured one from the Crystallography Open Database", "before_relaxation": {"space_group": "Pnma", "cell": {"a": 17.013, "b": 10.71, "c": 9.059}, "sites": [["Pb", "4c", 0.1918, 0.25, 0.1327], ["Pb", "4c", 0.2823, 0.25, 0.644], ["V", "4c", 0.4787, 0.25, 0.5202], ["V", "8d", 0.1573, 0.5075, 0.4729], ["Se", "4c", 0.0622, 0.25, 0.6052], ["Se", "8d", 0.0455, 0.0188, 0.1835], ["Se", "8d", 0.1869, 0.519, 0.8268], ["O", "4c", 0.0421, 0.25, 0.7823], ["O", "4c", 0.4294, 0.25, 0.3704], ["O", "8d", 0.058, 0.1164, 0.0352], ["O", "8d", 0.0869, 0.605, 0.4687], ["O", "8d", 0.0887, 0.6137, 0.1181], ["O", "8d", 0.1191, 0.0821, 0.2867], ["O", "8d", 0.1292, 0.1309, 0.6037], ["O", "8d", 0.2156, 0.5633, 0.6531], ["O", "8d", 0.2422, 0.6227, 0.9207], ["O", "8d", 0.2488, 0.6019, 0.3646]]}}, "notes_on_the_results": {"notes": ["VASP ran short of memory."]}, "run_times": {"this_calculation": ["The learned potential PET-OMat, first guess at the structure, which DFT may not use (112 atoms): 21 s on 4 vCPUs (AMD EPYC).", "VASP, SCAN single point, 8 runs (112 atoms, 4 k-points, light settings): from 60 min to 2.7 h (spin-polarised) on 16 vCPUs, summing to 11 h.", "VASP, SCAN single point, 2 runs (112 atoms, 18 k-points, spin-polarised): 2.8 to 5.2 h each on 32 vCPUs (Intel Xeon).", "The learned potential PET-OMat, finite-difference Hessian to precondition DFT's relaxation (112 atoms): 33 s on 4 vCPUs (AMD EPYC).", "VASP, SCAN relaxation (112 atoms, 4 k-points, spin-polarised, 7 steps): 7.5 h on 32 vCPUs (Intel Xeon).", "VASP, SCAN single point, out of memory, 3 runs (112 atoms, 18 k-points, spin-polarised): 1.7 to 3.7 h each on 32 vCPUs (AMD EPYC), summing to 7.4 h.", "VASP, check of an input that wasn't run, unfinished, 3 runs: 2 s each on 32 vCPUs, summing to 6 s.", "VASP, SCAN single point with band energies, out of memory, 2 runs (112 atoms, 18 k-points, spin-polarised): 71 to 78 min each on 32 vCPUs (Intel Xeon).", "Together these used 988 vCPU-hours."]}}